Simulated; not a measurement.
{"formula": "ZnGe13Si17P", "space_group": "P1", "property": "orbital make-up of the electronic states", "method": {"name": "r²SCAN, with Löwdin's projections of the states", "program": "our DFT code", "known_error": "In our tests on 61 crystals, our DFT code and VASP agreed within 0.05 eV on a centre and 1 point on a share nine times in ten, but another choice of orbitals often changes a share by 10 to 60% of itself, and typically moves a centre by 0.1 eV, or by 0.3 for an early metal's d and 0.7 for a metal's p."}, "notes": ["Our DFT code projects the states on free atoms' orbitals, made orthogonal by Löwdin's method, and our own script averages over energy, so counts and shares are approximate.", "A shell's centre is the mean energy of the middle 80% of its filled states, over all its element's atoms, and its marks are the means around their 10% and 90% points. Its count includes its share of the bonds, so a formally empty shell has one too.", "In our tests against measurement (in arXiv:1505.05245 and arXiv:2007.11150), r²SCAN put the d states of Zn and Cd 1.6 to 3.2 eV too high.", "Energies are from the Fermi level, and states are counted down to −17 eV. A shell may have gaps between its marks, so its centre is a mean and needn't be a level. Weight in a distant band can pull a mark far out, and the centre too.", "Densities of states are of both spins, and are converged to about 5%, except beside narrow peaks and in dips. Those at the Fermi level are averaged over about 0.1 eV, so beside a steep edge they take in its tail.", "The rest of the states lies in shells that aren't named, such as most elements' outer s, or in no orbital, as between the atoms. Most metals' empty p shells aren't projected on, so their neighbours' counts and shares take in part of that weight."], "structure": {"cell": {"a": 6.783, "b": 10.317, "c": 10.332, "alpha": 81.85, "beta": 83.81, "gamma": 70.98}, "sites": [["Zn", "1a", 0.0041, -0.0007, 0.0002], ["Ge", "1a", 0.3626, 0.8032, 0.3465], ["Ge", "1a", 0.3652, 0.6755, 0.7211], ["Ge", "1a", 0.3688, 0.2979, 0.8545], ["Ge", "1a", 0.492, 0.6914, 0.9323], ["Ge", "1a", 0.4944, 0.1865, 0.4271], ["Ge", "1a", 0.5017, 0.0573, 0.8039], ["Ge", "1a", 0.4984, 0.5608, 0.3038], ["Ge", "1a", 0.8654, 0.3604, 0.6619], ["Ge", "1a", 0.8737, 0.615, 0.9145], ["Ge", "1a", 0.8814, 0.9819, 0.7951], ["Ge", "1a", 0.9869, 0.3738, 0.8721], ["Ge", "1a", 0.9938, 0.1217, 0.6106], ["Ge", "1a", 0.9947, 0.5048, 0.4878], ["Si", "1a", 0.3612, 0.5488, 0.1033], ["Si", "1a", 0.3649, 0.1731, 0.2206], ["Si", "1a", 0.3682, 0.0443, 0.6002], ["Si", "1a", 0.3695, 0.4222, 0.4772], ["Si", "1a", 0.4915, 0.4372, 0.6779], ["Si", "1a", 0.4955, 0.3161, 0.0575], ["Si", "1a", 0.4968, 0.8157, 0.5498], ["Si", "1a", 0.502, 0.9389, 0.1733], ["Si", "1a", 0.8628, 0.2335, 0.0429], ["Si", "1a", 0.8658, 0.7396, 0.5372], ["Si", "1a", 0.8697, 0.86, 0.1644], ["Si", "1a", 0.8704, 0.1099, 0.4058], ["Si", "1a", 0.874, 0.4823, 0.285], ["Si", "1a", 0.9857, 0.8769, 0.3654], ["Si", "1a", 0.9907, 0.753, 0.7365], ["Si", "1a", 0.9928, 0.6279, 0.1212], ["Si", "1a", 0.9942, 0.2507, 0.2384], ["P", "1a", 0.3717, 0.9251, 0.98]], "relaxed_in": "r²SCAN", "starting_structure": "a calculated one from the Open Quantum Materials Database"}, "values": {"filled_shells": {"Zn 3d": {"electrons_per_atom": 9.9, "centre_eV": -6.88, "lower_mark_eV": -7.3, "upper_mark_eV": -6.4}, "Ge 4s": {"electrons_per_atom": 1.3, "centre_eV": -9.06, "lower_mark_eV": -11.7, "upper_mark_eV": -4.7}, "Ge 4p": {"electrons_per_atom": 2.7, "centre_eV": -3.48, "lower_mark_eV": -8.7, "upper_mark_eV": -1.1}, "Si 3p": {"electrons_per_atom": 2.8, "centre_eV": -3.6, "lower_mark_eV": -8.7, "upper_mark_eV": -1.1}, "P 3p": {"electrons_per_atom": 3.7, "centre_eV": -3.85, "lower_mark_eV": -8.0, "upper_mark_eV": -1.3}}, "states_at_the_fermi_level_per_eV_per_atom": 0.15, "mean_states_per_eV_per_atom_in_ranges_from_the_fermi_level": {"−1.5 to 0 eV": 0.31, "−0.3 to 0 eV": 0.21, "0 to 0.3 eV": 0.095, "0 to 1.5 eV": 0.066}, "shares_at_the_fermi_level_percent": {"Si 3p": 53, "Ge 4p": 35, "P 3p": 2, "Ge 4s": 2, "Zn 3d": 1, "the rest": 8}, "states_at_the_fermi_level_per_eV_per_atom_of_its_element": {"Zn 3d": 0.041, "Ge 4s": 0.007, "Ge 4p": 0.13, "Si 3p": 0.15, "P 3p": 0.1}}, "ground_state": {"method": "r²SCAN", "program": "our DFT code", "energy_above_hull_meV_per_atom": 50, "magnetic_order": "none"}, "notes_on_the_results": {"notes": ["Within 1.5 eV of the Fermi level the density of states, per eV and atom and averaged over about 0.1 eV, is highest (0.51) at the lower end of that range. Unaveraged, it is under 0.002, as in a gap or a very light band, from about +0.44 to +1.04 eV.", "The remaining notes are on the crystal's structure and ground state.", "The ground state's Fermi level lies about 0.5 eV below a gap of about 0.5 eV, with 1 hole between them for every 32 atoms."]}, "run_times": {"this_property": ["Our DFT code, r²SCAN single point with density of states (32 atoms, 96 k-points, 539-point k-mesh for the density of states): 10 min on 16 vCPUs (AMD EPYC)."]}}